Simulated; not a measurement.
{"formula": "CoSb3", "space_group": "Im-3", "property": "relaxed structure and ground state", "method": {"name": "PBE+U (U = 3.32 eV on Co)", "program": "dft", "in_general": "The crystal is relaxed with density functional theory in a plane-wave PAW code, using PBE+U, with spin. That is PBE, a GGA functional, with Dudarev's U of 2.4 eV on V, 2.8 eV on Cr, 3.9 eV on Mn, 3.5 eV on Fe, 3.32 eV on Co, 6.2 eV on Ni, 4.38 eV on Mo and 6.2 eV on W. DFT starts from a learned potential's guess (PET-MAD or PET-OMat) where that lies near the starting structure, and from the starting structure too where the guess goes far. A few collinear magnetic orders are tried wherever a moment survives, and the relaxation keeps the starting symmetry unless such an order, or an order of the orbitals, lowers it. All this is at 0 K, for perfectly ordered crystals, without zero-point energy, spin–orbit coupling or long-range dispersion forces. Each U acts on the metal's d orbitals, made orthogonal to its neighbours' orbitals. The values are those that Wang et al. use (2021, Sci. Rep. 11, 15496), but we refitted V's, Cr's and Fe's to measured enthalpies, since theirs act on other orbitals and are too strong on these. With a U the d electrons can settle in several states, so the DFT code searches for the lowest within the cell. Where its orbitals have less symmetry than the crystal, the atoms are free to follow."}, "values": {"volume_Å3_per_atom": 23.64, "density_g_per_cm3": 7.45, "band_gap_eV": 0.13, "least_direct_gap_eV": 0.13, "magnetic_order": "none"}, "structure": {"cell": {"a": 9.112}, "sites": [["Co", "8c", 0.25, 0.25, 0.25], ["Sb", "24g", 0, 0.1589, 0.3342]], "relaxed_in": "PBE+U (U = 3.32 eV on Co)", "starting_structure": "a measured one from the Crystallography Open Database", "before_relaxation": {"space_group": "Im-3", "cell": {"a": 9.035}, "sites": [["Co", "8c", 0.25, 0.25, 0.25], ["Sb", "24g", 0, 0.1602, 0.3351]]}}, "measured": ["Measured at an unlisted temperature: a = 9.035 Å (Acta Chemica Scandinavica A 28, 99, 1974; COD 9015513). The relaxed volume is 2.6% larger. In the measured cell, the relaxed fractional coordinates put every atom within 0.02 Å of its measured place."], "notes_on_the_results": {"notes": ["Relaxed CoSb₃: space group Im-3, 16 atoms in the primitive cell, 23.64 Å³ per atom, 7.45 g/cm³", "Neighbours: Co has 6 Sb at 2.54 Å [octahedron, angles 86 to 94°]. Sb has 2 Co at 2.54 Å (127° apart) and 2 Sb at 2.90 and 3.02 Å.", "Formation energy: not given, since in PBE+U it is measured from an energy of Co fitted to oxides and halides, which may not hold here. In our tests in r²SCAN+U such fitted energies put FeS₂, MoS₂, VN, WC and NiAl 0.3 to 0.6 eV per atom above their measured enthalpies.", "Energy above competing phases: not given, for the same reason.", "Magnetism: no moments survive from a start with parallel spins.", "Occupations of the d shells' natural orbitals, out of 1 for each spin, with U = 3.32 eV on Co: Co, 0.92 × 3, 0.65 × 2 in both spins.", "Band gap (PBE+U): 0.13 eV, direct, at Γ."], "on_the_method": {"caveats": ["Formation energy: not given, since in PBE+U it is measured from an energy of Co fitted to oxides and halides, which may not hold here. In our tests in r²SCAN+U such fitted energies put FeS₂, MoS₂, VN, WC and NiAl 0.3 to 0.6 eV per atom above their measured enthalpies."]}}, "run_times": {"this_calculation": ["PBE+U single point, 11 runs (16 atoms): from 7 s (32 k-points, light settings) to 69 s (3×3×3 k-mesh, spin-polarised) on 4 vCPUs (Intel Xeon), summing to 7.2 min.", "PBE+U single point (16 atoms, 3×3×3 k-mesh, spin-polarised): 48 s on 16 vCPUs (AMD EPYC).", "PBE+U relaxation (16 atoms, 4×4×4 k-mesh, 5 steps): 60 s on 4 vCPUs (Intel Xeon).", "PBE+U search for the lowest filling of the orbitals (16 atoms, 2×2×2 k-mesh, spin-polarised, light settings): 3.0 min on 4 vCPUs (Intel Xeon).", "PBE+U single point with band energies, 3 runs (16 atoms, 5×5×5 k-mesh): from 14 s (bands at 2 k-points) to 31 s (bands at 38 k-points) on 4 vCPUs (Intel Xeon), summing to 65 s.", "Together these used 62 vCPU-minutes."]}}